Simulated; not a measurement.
{"formula": "CuMoF6", "space_group": "P-1", "property": "band gap", "method": {"name": "HSE06, without phonons or spin–orbit coupling", "program": "dft", "known_error": "In our tests on 44 magnetic insulators of 3d metals, HSE06 missed the measured gap, mostly an edge of absorption, by 0.7 eV on average, and was usually too wide."}, "notes": ["The least direct gap is taken within one spin.", "HSE06's band edges were sought on its k-mesh, at points where the ground state's bands lie at or near their edges, and where its own levels pointed to a narrower gap. So a place that symmetry doesn't fix is usually taken from those bands, and is only rough.", "An atomic sphere holds only a third to three quarters of a 4d or 5d ion's spin.", "Coordinates of k are in the reciprocal axes of the conventional cell.", "The remaining notes are on the crystal's structure and ground state.", "The gap in r²SCAN+U may be too narrow, but a U on Mo or W can also open a gap in a crystal that is really a metal.", "r²SCAN+U can choose the wrong magnetic order, or give one to a crystal that really has none."], "structure": {"cell": {"a": 4.938, "b": 5.077, "c": 5.443, "alpha": 62.46, "beta": 88.78, "gamma": 61.71}, "sites": [["Cu", "1a", 0, 0, 0], ["Mo", "1f", 0.5, 0, 0.5], ["F", "2i", 0.1234, 0.1226, 0.2601], ["F", "2i", 0.2404, 0.1438, 0.7559], ["F", "2i", 0.4114, 0.4668, 0.2615]], "relaxed_in": "r²SCAN+U (U = 2.7 eV on Mo)", "starting_structure": "a calculated one from the Materials Project"}, "values": {"band_gap_eV": 2.18, "gap_type": "indirect", "valence_top_at": "near k = (0.19, 0.02, −0.26)", "conduction_bottom_at": "zone-boundary point k = (0, 0.5, 0)", "least_direct_gap_eV": 2.25, "least_direct_gap_at": "near k = (0.24, 0.46, −0.25)", "sizes_of_the_largest_moments_within_atomic_spheres_μB": {"Mo": 1.06, "Cu": 0.82}}, "ground_state": {"method": "r²SCAN+U", "program": "dft", "energy_above_hull_meV_per_atom": 0, "band_gap_eV": 0.97, "magnetic_order": "ferrimagnetic"}, "notes_on_the_results": {"notes": ["Both edges belong to the majority spin."]}, "run_times": {"this_property": ["HSE06 single point with band energies (8 atoms, 80 k-points, bands at 4 k-points, spin-polarised): 2.2 min on 16 vCPUs (AMD EPYC)."]}}